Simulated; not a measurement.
{"formula": "SrGeO3", "space_group": "P-1", "property": "point defect", "of": {"defect": "interstitial O"}, "method": {"name": "DD-RSH-CAM supercell at one k-point, with the atoms held where r²SCAN left them after a search in PBEsol, and corrected for its size", "program": "VASP 6.6.1, with our DFT code for the band gap and the permittivities, and pydefect 0.10.1 for the correction"}, "notes": ["Charges from +2 to −2 were calculated, in a supercell of 120 atoms whose images lie 11.7 Å apart. There, at one mean-value k-point, away from Γ, VASP relaxed 17 defect structures with PBEsol, and then, with r²SCAN, the best at each charge that the defect held. A relaxation stops, often at its first step in the second functional, once it is predicted to gain under 4 meV more in the first or 8 meV in the second, and that gain is counted. One that runs out of steps may have up to 50 meV left. The size correction (after Kumagai and Oba) uses a static permittivity of 8.2 to 10.4 by axis.", "Only its likeliest places were calculated, so a lower one may have been missed.", "The remaining notes are on the crystal's structure and ground state.", "The gap in r²SCAN is typically 20 to 30% too narrow, by our tests."], "caution": "Some of these results are doubtful; see the notes after them.", "values": {"stable_charges": null, "transition_levels": null}, "structure": {"cell": {"a": 8.664, "b": 9.956, "c": 11.178, "alpha": 73.93, "beta": 89.95, "gamma": 77.87}, "sites": [["Sr", "2i", 0.0681, 0.1484, 0.1562], ["Sr", "2i", 0.1011, 0.1488, 0.5155], ["Sr", "2i", 0.2483, 0.4979, 0.0105], ["Sr", "2i", 0.2486, 0.5023, 0.5087], ["Sr", "2i", 0.4153, 0.8501, 0.3371], ["Sr", "2i", 0.4237, 0.8425, 0.9858], ["Ge", "2i", 0.0032, 0.4952, 0.7507], ["Ge", "2i", 0.1056, 0.7909, 0.2165], ["Ge", "2i", 0.2406, 0.2034, 0.861], ["Ge", "2i", 0.2546, 0.7949, 0.7108], ["Ge", "2i", 0.4, 0.2037, 0.359], ["Ge", "2i", 0.4972, 0.5068, 0.7487], ["O", "2i", 0.0037, 0.5866, 0.86], ["O", "2i", 0.0426, 0.4141, 0.4035], ["O", "2i", 0.0774, 0.8963, 0.635], ["O", "2i", 0.0903, 0.1094, 0.8434], ["O", "2i", 0.1234, 0.6265, 0.178], ["O", "2i", 0.1308, 0.7631, 0.3757], ["O", "2i", 0.1849, 0.3684, 0.7403], ["O", "2i", 0.2308, 0.8965, 0.1409], ["O", "2i", 0.2436, 0.76, 0.8708], ["O", "2i", 0.2507, 0.2393, 0.0035], ["O", "2i", 0.2732, 0.1024, 0.3294], ["O", "2i", 0.3148, 0.6288, 0.6745], ["O", "2i", 0.3675, 0.2398, 0.5009], ["O", "2i", 0.3836, 0.3672, 0.2382], ["O", "2i", 0.4015, 0.8937, 0.6467], ["O", "2i", 0.42, 0.0971, 0.8444], ["O", "2i", 0.4539, 0.5865, 0.3588], ["O", "2i", 0.4949, 0.4154, 0.903]], "relaxed_in": "r²SCAN", "starting_structure": "a measured one from the Crystallography Open Database"}, "ground_state": {"method": "r²SCAN", "program": "our DFT code", "energy_above_hull_meV_per_atom": 0, "magnetic_order": "none"}, "notes_on_the_results": {"notes": ["VASP then ran DD-RSH-CAM on five of the defect's structures and on the perfect cell, with the atoms held. Those are the states that were stable in r²SCAN or might become so, and the hybrid hasn't tested any other charge. The valence-band top is the perfect cell's highest level, moved by r²SCAN's step from its k-point to the true top, and the gap of 7.4 eV is DD-RSH-CAM's by our DFT code. DD-RSH-CAM's share of exact exchange falls from 100% at short range to 33% at long range, which is the inverse of the crystal's electronic permittivity, and is half way between at 0.4 Å.", "Its levels in DD-RSH-CAM aren't settled, since not every run finished soundly.", "Counting from the valence-band top, the study from r²SCAN's energies, in HSE06's gap of 5.2 eV, has (+1/0) at 1.17 eV; (0/−2) at 2.64 eV. That puts (+1/0) 4.08 eV and (0/−2) 2.61 eV below HSE06's conduction-band bottom.", "These further numbers aren't settled. By DD-RSH-CAM's own states, at +1, 0, −1 and −2, (+1/0) lies 2.74 eV above the valence-band top, and (0/−2) lies 2.92 eV below the conduction-band bottom."], "on_the_method": {"known_error": "This sort of defect wasn't checked systematically, but donors' levels deeper than 0.1 eV were 0.4 eV from measured ones on average, and anion vacancies' 0.2 eV."}}, "run_times": {"this_property": ["Our DFT code, r²SCAN DFPT permittivity and Born charges with their ground state (60 atoms, 12 k-points, further k-points of its own for the field's response): 2.1 min on 16 vCPUs (Intel Xeon).", "Our DFT code, RPA@r²SCAN dielectric matrix at one q-point with its ground state (60 atoms, 1 k-point, 3,772 empty bands, 100 eV screening cutoff): 3.3 min on 16 vCPUs (AMD EPYC).", "Our DFT code, DD-RSH-CAM single point (60 atoms, 8 k-points): 8.8 min on 32 vCPUs (Intel Xeon).", "Our DFT code, DD-RSH-CAM's screened stand-in single point with band energies (60 atoms, 8 k-points, bands at 1 k-point): 11 min on 32 vCPUs (Intel Xeon).", "Our DFT code, r²SCAN single point (60 atoms, 12 k-points): 23 s on 4 vCPUs (Intel Xeon 6975P-C).", "Our DFT code, HSE06 single point with band energies (60 atoms, 8 k-points, bands at 1 k-point): 7.6 min on 32 vCPUs (Intel Xeon).", "Our DFT code, r²SCAN single point with band energies (60 atoms, 24 k-points, bands at 4 k-points): 90 s on 4 vCPUs (Intel Xeon 6975P-C).", "Our DFT code, r²SCAN DFPT Γ-point phonons, permittivity and Born charges with their ground state (60 atoms, 12 k-points, further k-points of its own for the field's response): 6.8 min on 16 vCPUs (AMD EPYC).", "pydefect, finite-size charge corrections, 19 runs: 2 to 5 s each on 4 vCPUs, summing to 45 s.", "Its runs, timed or not, include those on the perfect crystal, and the semilocal search for the defect's structures."]}}